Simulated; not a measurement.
{"film": "RuAl", "face": "RuAl(110)", "precursor": "Ru(C6H6)(chd)", "co_reactants": ["AlCl3", "H2"], "abbreviations": {"chd": "1,3-cyclohexadiene, C6H8", "C6H6": "benzene, C6H6"}, "about": "A calculated cycle of thermal atomic layer deposition (ALD), in growth on one face of the film itself, so it says nothing of nucleation on another material. Its values are calculated, and use a measurement only where they say so. The precursor and the process may never have been tried, and volatility wasn't calculated. * marks an adsorbed species, (g) a gas and (s) a solid. Formulas show which atoms are joined, and no multiple bonds.", "caveat": "In rev-vdW-DF2's tests of this slab with Cl, CO and an adatom, a finer k-mesh than the energies' moved an energy of adsorption by up to 0.007 eV (0.4%), a wider cell (where the site was the same) by 0.01 eV (0.6%), and more held layers by 0.05 eV (2.7%), where the percentages are of those energies' mean size. The clean slab has no moment in rev-vdW-DF2, but r²SCAN+rVV10 has a magnetic state that is 1 meV an atom lower, which isn't used.", "series": ["Thermal ALD on RuAl(110) with AlCl3 and then H2, in which the metal's precursor changes", "Thermal ALD on RuAl(110) from Ru(C6H6)(chd), in which the co-reactant changes", "Thermal ALD from Ru(C6H6)(chd) and AlCl3 and then H2, in which the film or its face changes"], "conditions": "Ru(C6H6)(chd) at 10 Pa for 2 s, then AlCl3 at 100 Pa for 10 s, then H2 at 100 Pa for 10 s, each followed by 5 s in vacuum. Single AlCl3 units are in equilibrium with larger molecules, which are taken to land as such units with no barrier.", "method": {"slab": "The slab was cut from the crystal at rev-vdW-DF2's lattice (a = 2.993 Å), and is 6.3 Å thick, with its lowest 50% of atoms held and Al and Ru outermost. In rev-vdW-DF2 its surface energy is 42% above that of the lowest face that was tried, (100), at chemical potentials midway between those of the film's equilibria with its two neighbouring solids.", "dft": "Plane-wave PAW DFT in our DFT code. Each adsorbed fragment and each step was calculated alone on a slab about 11 to 14 Å wide. Learned potentials proposed poses and paths, and rev-vdW-DF2 gave the structures and the adsorbates' harmonic vibrations. r²SCAN+rVV10, optB88-vdW and RPBE are single points on those. optB88-vdW is close kin to rev-vdW-DF2, so their agreement shows little. RPBE has no dispersion, and can leave a molecule unbound on those structures, which acts as a false barrier to its landing, so its kinetics means little for bulky precursors. r²SCAN+rVV10 would make this slab a magnet, so for states with a moment it ran without spin, and rev-vdW-DF2's change with spin was added. ", "network": "The steps were listed by rule: the loss of each ligand, the scissions of small fragments, chosen transfers of H and of ligands, and the ways to volatile products. A step outside that list may be faster. A metal complex or silane that any of our cycles doses is taken only in the pose in which it lands, even where a step makes it on the face. Some have a form that is lower by 0.2 to about 2 eV, so such a step can be far too slow. A larger ligand breaks down only by the one or two routes that a rough search with the learned potential PET-MAD found easiest, and takes H in one order. That choice matters: for one Ru precursor, adding other cycles' carbon fragments cut the growth 7 to 600 times, and the precursor's own deposition thousands of times. The co-reactant by itself runs on all this cycle's steps, which depend on the precursor's ligands, so its own deposit, and whether growth counts as self-limited, can differ greatly between cycles on one face.", "rates": "Harmonic transition-state theory, on the adsorbates' own modes less a saddle's lowest, with those under 50 cm⁻¹ raised to that, and ideal gases with their full entropy. There's no tunnelling, and equivalent paths count once. Diffusion and a molecule's landing in its adsorbed state are assumed to have no barrier. An atom joins or leaves a solid, with no barrier, as a bare adatom. On a flat face a lone one usually lies well above the solid, so the last ligand may leave more easily at a real step or island. A metal atom can also do so with one of the face's O, as at a kink, and in a further run with one halogen. Either can give etching, which may or may not be real. Where DFT's layers of a compound film's own elements, or of Al or Zn, gather into islands, atoms also pass straight between those and the solids, which can speed etching as well as growth, though a step's values are a lone adatom's. Other atoms first have to leave theirs.", "simulation": "Our own mean-field rate equations, with 15 sites a nm² and nothing fitted to measurements, ran from the clean face for up to 100 cycles. Residues can go on building up for thousands, so even a growth that isn't marked as still changing may later fall, or stop. By-products never return, one with a metal, Si or B but no C or H leaves no faster than its vapour pressure in that functional allows (where it isn't also a reactant, and the calculated solids and 100 Pa of O2 can make it up; RPBE's is often many powers of ten above the others', and can give false etching), and the face keeps its structure. In a cycle, residues stay on top and block the face, and a solid that their chemical potentials favour is only noted. The precursor was also run by itself, on the steps that all its cycles on this face share, and once more with its metal's carbides, nitrides, oxides and phosphides free to grow and one atomic layer of the film within reach. Any carbon of its own can also become graphite, with no barrier, in a third such run, and in no other. In those three its own O, and its N except on a nitride, are crowded as its other fragments are. No other solid has a surface of its own, so the model can miss the growth of an oxide that ends a real window. The cycles ended sooner only where they repeated exactly, or were very slow to integrate. Any others are marked as still changing if their deposit varied by over 5% plus 0.005 atoms a nm² in the last 30, unless they swing. A swing's mean can depend on the time steps. The metal and each calculated compound of the film's two elements can grow, with no barrier to nucleation or to mixing, though a bare metal atom reaches a compound only through its pure solid, and one atomic layer of the earlier film can react in each cycle, or in the whole of a reactant's run by itself. Many windows rest on that depth. Bare foreign adatoms that are under 1e-20 a site name no solid, unless the face also holds islands of them, or bare carbon chains. A gas whose solids weren't calculated is assumed to have another halide's vapour pressure: RuCl3 takes RuI3's. In rev-vdW-DF2 at 300 °C, 37 pairs of one metal's like chlorides, bromides and iodides, of which at least one was under 100 Pa, differed by a mean 0.8 powers of ten (6% of the free energy of vaporisation), and Mo's and Rh's fluorides by up to 4.", "crowding": "A fragment's binding weakens as in DFT's layers of it, or of one with the same two or more atoms other than H, and steeply beyond the densest, which a small cell can make too sharp for a large ligand. Any other, and NH3, is raised by the layer's spreading pressure times its van der Waals footprint, and if it's volatile by at most its binding. Any attraction in DFT's layers is left out, unless single atoms gather into islands. A gas with a calculated vapour pressure counts as volatile above 1e-4 Pa, a sharp switch that can itself start or stop the growth. Only this cycle's own layers lend their curves, so another cycle on this face may crowd the same fragment differently. A molecule that may lie on top of the layer takes almost no room, so one that evaporates slowly can pile up past a layer. A metal complex's saddle is raised as its reactants are, and any other by the mean of its two sides. There are no hydrogen bonds between unlike species, so NH3 and H2O are hindered too much. In 5678 of our rev-vdW-DF2 calculations of a fragment or a saddle in a layer of another, made after this rule was chosen, the mean rise was 0.52 eV, and 0.80 eV by this rule, whose mean error was 0.50 eV (77% of the rises' mean size). 40% of those layers were of O, CO, Cl or F, and 75% on pure metals. A full layer can jam, since a step's products need their whole size in it, which can give a false lack of growth. Growth can be very sensitive to those sizes: making one residue 7% smaller cut one cycle's a hundredfold, and giving fragments that differ only in H their own sizes, in place of one, moved some onsets by over 200 K, in several functionals alike. The model also assumes that H crowds only H, that bare metal atoms crowd only each other, that a co-reactant's own O, N, halogen, Si, B, Al or Zn species crowd only each other (but for O beside a halide or oxide precursor), and that all the rest crowd each other. In DFT's layers those groups do crowd each other. The assumption stands in for a real layer's defects and for reactions on top of it, so the groups' amounts can add up to more than a real face holds. One further run has a single group. Where a layer was calculated in two cells, and its lone fragment binds more strongly in the wider one than in the narrower, that gain is left out, as is any smaller repulsion."}, "checks_against_measurements": ["This model missed our pass mark against published processes (70% of each outcome right, and temperatures within 50 K, better than guessing their median and 75% in order). So did an earlier version, whose cases guided its changes. It ran at its own doses, on flat faces, and is fitted to no case, but wasn't built blind to any. Growth counted, self-limited or not, at any temperature that the paper tried, unless one foreign solid stayed favoured. The figures are rev-vdW-DF2's. Its new cases are too few for a pass. Of 6 processes that grew the metal, it grew it in 3, but all of those are just old cases with one more dose. In 6 that grew an oxide or a nitride, it grew no metal, but nothing else either. For 7 precursors, its temperatures of decomposition were a mean 219 K from the published ones (42% of the absolute temperature; +162 K with its sign), or 120 K (23%; +40 K) if their carbon can become graphite, against 85 K for guessing their median. Many of the published ones are only upper bounds, and one is disputed. On the old cases, which are no test of the changes, it grew the metal in 19 of the 24 that did (RPBE in 4, and rev-vdW-DF2 in 2 if every adsorbate crowds every other), and wrongly in 3 of the 11 that didn't. It was off by 78 K (16%; +58 K) in 18 lowest reported temperatures of growth, against 47 K for guessing, and by 267 K (50%; +255 K) in 8 of decomposition, or 126 K (24%; +37 K) with graphite, against 86 K. Temperatures outside 50 to 650 °C count as those ends, and without graphite 9 of the 15 precursors didn't decompose below 650 °C. Most of the processes that grew the metal burn the ligands of Ru, Rh or Ir, and none confirms the model's growth from a chloride, or of a silicide or an aluminide.", "The model also missed our pass mark on published processes for Co, Cu, Ni, Pt, W and four nitrides, with no silicide or aluminide among them. They were listed beforehand, but the model was then changed after runs on closely related cycles, and a few weren't calculated. In rev-vdW-DF2 it grew the metal in 13 of 15 that did (7 if every adsorbate crowds every other, and 4 in RPBE), though two of those were only a Cu precursor's own decomposition. The count stayed at 13 until more of nitrogen's steps were added, which made it 14, but that came after these results had been seen, so the gain is no test. It grew the metal in just 2 of 12 more that had been set aside as poorer tests. It grew a conducting nitride in 2 of 10 that did, and only from 450 °C. Of 28 that gave an oxide, another nitride or nothing, it wrongly grew the conductor in 11 (4 with that crowding), and nothing in 14. With O₂ or O₃ as the only co-reactant, all 12 processes of Co, Cu, Ni and W really gave oxides, but it gave the metal in 7. It was off by a mean 122 K (23% of the absolute temperature; +89 K with its sign) in 11 lowest reported temperatures of growth, most of all on the nitrides, against 79 K for guessing their median. In 11 temperatures of decomposition, many only bounds and none on Cu or Ni, it was off by 264 K (51%; +264 K), or 135 K (26%; +84 K) with graphite, against 66 K. Those figures count as 650 °C the 2 that didn't grow below that, and the 7 that didn't decompose (1 with graphite).", "Against the tabulated enthalpies of 26 whole reactions of 12 precursors (halides, carbonyls and RuO₄), for each molecule of precursor, the mean absolute error was 1.57 eV (47% of the mean size) in rev-vdW-DF2, 1.59 (47%) in r²SCAN+rVV10, 1.94 (57%) in optB88-vdW and 1.76 (52%) in RPBE. Every one was too far uphill in every method, so the methods' spread doesn't show this error. VASP repeated three of them in all but RPBE, and was a further 0.05 to 0.36 eV uphill (2% to 13% of the error). In rev-vdW-DF2, 93 differences between them of over 0.3 eV (5.1 on average) were 15% off, and 95% had the right sign. So rev-vdW-DF2 missed our pass mark (0.5 eV and 15%). For 3 that burn two precursors' ligands, the mean absolute error was 5.53 eV (8.9% of the mean size) in rev-vdW-DF2, 4.46 (7.1%) in r²SCAN+rVV10, 5.67 (9.1%) in optB88-vdW and 4.88 (7.8%) in RPBE. So rev-vdW-DF2 missed our pass mark (the same).", "Against 15 barriers of small molecules on Ru, Rh, Ir and NiAl, derived from measurements (three are those of functionals that match molecular beams, one of them RPBE), the mean absolute error was 0.41 eV (46% of the mean size) in rev-vdW-DF2, 0.50 (55%) in r²SCAN+rVV10, 0.35 (39%) in optB88-vdW and 0.16 (18%) in RPBE. On average rev-vdW-DF2 put the 7 from the gas 0.56 eV (77%) too low, the 5 splittings on the surface 0.29 eV (31%) too low and the 3 recombinations 0.28 eV (22%) too high. In rev-vdW-DF2, 29 differences between them of over 0.2 eV (0.87 on average) were 58% off, and 86% had the right sign. So rev-vdW-DF2 missed our pass mark (0.2 eV and 25%, with differences under 50% off and 85% right in sign). RPBE met it. Trends between faces are barely tested. No measured case had a halogen, a precursor or a large ligand, or was on Mo or a silicide.", "Against 9 binding energies of H, O and small molecules on Ru, Rh and Ir, derived from measurements, the mean absolute error was 0.33 eV (29% of the mean size) in rev-vdW-DF2, 0.49 (43%) in r²SCAN+rVV10, 0.33 (29%) in optB88-vdW and 0.29 (25%) in RPBE. In rev-vdW-DF2, all of them were too strong. RPBE's error is mostly that of NH₃ and two alkanes, which it binds too weakly or not at all. In rev-vdW-DF2, 7 differences between them of over 0.2 eV (0.61 on average) were 25% off, and 100% had the right sign. So rev-vdW-DF2 missed our pass mark (0.2 eV and 25%, with differences under 50% off and 85% right in sign). Trends between faces are barely tested. No measured case had a halogen, a precursor or a large ligand, or was on Mo or a compound."], "this_network": {"fragments": 66, "steps": {"with a saddle": 77, "with no saddle on their lowest proposed path": 1, "with an estimated top": 4, "dropped, since a fragment of theirs falls apart by itself": 1}, "layers": 12}, "how_steps_are_given": "Each functional's list is the reaction energy and the barrier (electronic, in eV), and log10 of the rate constant per second at 200, 300 and 400 °C. All are for the bare face, and count from reactants that lie apart, so crowding changes them. A rate is the constant times each reactant's coverage, and a landing's is for one site at its dose's pressure. The bonds and the prefactor are rev-vdW-DF2's, and the prefactor goes with the electronic barrier at 300 °C. The lists of fastest steps rank only scissions, chosen transfers and desorption, and not additions or most other reverse steps, which may be faster.", "cycle": {"simulation": "rev-vdW-DF2's at 350 °C", "outcome": "self-limited growth, off the film's composition", "its last cycle's balance for each Ru atom, to two figures, without traces but with side reactions, which an endless supply of gas can make huge": "Ru(C6H6)(chd)(g) + 0.11 AlCl3(g) + 6.6 H2(g) → 0.12 RuAl(s) + 0.88 Ru(s) + C6H6(g) + 0.81 C2H4(g) + 4.4 CH4(g) + 0.35 HCl(g)", "route": "One closed route along that cycle's net flows, for one unit of Ru. Others run beside it, so its net reaction needn't be the balance. On balance this route takes up no AlCl3.", "net": {"reaction": "Ru(C6H6)(chd)(g) + 8 H2(g) → Ru(s) + C6H6(g) + 6 CH4(g)", "electronic energy, and free energy at 200, 300 and 400 °C with each gas at 1 bar, in eV": {"rev-vdW-DF2": [-7.4, -5.58, -5.44, -5.27], "r²SCAN+rVV10": [-8.15, -6.33, -6.19, -6.02], "optB88-vdW": [-7.45, -5.63, -5.49, -5.32], "RPBE": [-8.33, -6.51, -6.37, -6.2]}, "agreement": "The functionals agree on the sign at 300 °C, where they differ by up to 0.93 eV, or 16% of its mean size.", "by_other_methods": {"about": "Enthalpy at 298 K, partly from measurement. The gases and the solid's free atoms are in each method, in Gaussians, with rev-vdW-DF2's vibrations. The atoms condense by their elements' measured enthalpies of sublimation (CRC Handbook, 2000), and a compound forms from its elements in rev-vdW-DF2. It has no spin–orbit coupling, whose lowering of a heavy atom would put deposition further downhill. No rate or simulation uses it. Against the tabulated enthalpies of 12 reductions of gaseous halides and oxides by H₂, the mean absolute error was 0.46 eV (20% of the mean size) in ωB97M-V, 0.55 (23%) in ωB97M(2) and 0.35 (15%) in CCSD(T). So ωB97M-V missed our pass mark (0.5 eV and 15%). On the 26 reactions by which the slabs' methods were checked, the mean absolute error was 0.72 eV (21% of the mean size) in ωB97M-V, 0.85 (25%) in ωB97M(2) and 0.32 (9.4%) in CCSD(T). On the 3 that burn ligands, the mean absolute error was 1.68 eV (2.7% of the mean size) in ωB97M-V, 1.68 (2.7%) in ωB97M(2) and 0.32 (2.1%) in CCSD(T) (on the 1 that gave a value). No scored case had Rh or Ir.", "enthalpy_at_25_°C_eV": {"CCSD(T)": -6.43, "ωB97M-V": -7.24, "ωB97M(2)": -6.27}}}, "doses": [{"dose": "Ru(C6H6)(chd)", "sum": "Ru(C6H6)(chd)(g) + 3/2 C* → Ru(s) + C6H6(g) + 3/2 CCHCHCC* + 5/2 H2(g)", "steps": [{"step": "Ru(C6H6)(chd)(g) → Ru(C6H6)(chd)*", "rev-vdW-DF2": [-1.12, 0.0, 3.7, 3.7, 3.6], "r²SCAN+rVV10": [-1.27, 0.0, 3.7, 3.7, 3.6], "optB88-vdW": [-1.08, 0.0, 3.7, 3.7, 3.6], "RPBE": [0.39, 0.39, -5.3, -4.4, -3.7]}, {"step": "Ru(C6H6)(chd)* → Ru(cyclo[CCHCHCHCHCH])(chd)* + H*", "rev-vdW-DF2": [-2.45, 0.26, 11.3, 11.4, 11.6], "r²SCAN+rVV10": [-2.77, 0.2, 12.0, 12.0, 12.1], "optB88-vdW": [-2.34, 0.26, 11.3, 11.5, 11.6], "RPBE": [-1.54, 0.43, 9.5, 10.0, 10.3], "bonds_at_the_saddle": "C–H 1.53 Å", "log10_prefactor": 13.8}, {"step": "Ru(cyclo[CCHCHCHCHCH])(chd)* → Ru(chd)* + cyclo[CCHCHCHCHCH]*", "rev-vdW-DF2": [0.4, -0.8, 1.6, 3.3], "r²SCAN+rVV10": [0.39, 1.37, -1.5, 1.0, 2.8], "optB88-vdW": [0.45, 1.29, -0.7, 1.7, 3.4], "RPBE": [0.32, 1.21, 0.2, 2.4, 4.0], "bonds_at_the_saddle": "Ru–C 3.21 Å", "log10_prefactor": 13.1}, {"step": "Ru(chd)* → Ru(cyclo[CH2CHCHCHCHCH])* + H*", "rev-vdW-DF2": [-0.61, 9.7, 10.3, 10.7], "r²SCAN+rVV10": [-0.76, 0.4, 9.8, 10.4, 10.7], "optB88-vdW": [-0.44, 0.5, 8.8, 9.5, 10.1], "RPBE": [-0.02, 0.42, 9.6, 10.2, 10.6], "bonds_at_the_saddle": "C–H 1.48 Å", "log10_prefactor": 13.9}, {"step": "Ru(cyclo[CH2CHCHCHCHCH])* → Ru* + cyclo[CH2CHCHCHCHCH]*", "note": "Its top is the highest of several saddles. In DFT further bonds parted beyond its top.", "rev-vdW-DF2": [0.38, 1.27, 0.8, 3.0, 4.5], "r²SCAN+rVV10": [0.4, 2.7, 4.3], "optB88-vdW": [0.38, 0.5, 2.7, 4.3], "RPBE": [0.34, 1.34, 0.0, 2.3, 4.0], "bonds_at_the_saddle": "Ru–C 2.59 Å", "log10_prefactor": 14.1}, {"step": "cyclo[CH2CHCHCHCHCH]* → C6H6* + H*", "rev-vdW-DF2": [-0.47, 0.63, 8.2, 9.1, 9.8], "r²SCAN+rVV10": [-0.67, 0.65, 8.0, 8.9, 9.6], "optB88-vdW": [-0.39, 0.67, 7.7, 8.7, 9.4], "RPBE": [-0.36, 0.72, 7.2, 8.3, 9.1], "bonds_at_the_saddle": "C–H 1.56 Å", "log10_prefactor": 14.6}, {"step": "C6H6* → C6H6(g)", "rev-vdW-DF2": [1.59, 1.59, 0.5, 3.4, 5.4], "r²SCAN+rVV10": [1.92, 1.92, -3.0, 0.5, 3.0], "optB88-vdW": [1.35, 1.35, 3.1, 5.5, 7.2], "RPBE": [0.09, 0.09, 13.0, 13.1, 13.1], "log10_prefactor": 17.4}, {"step": "cyclo[CCHCHCHCHCH]* → CHCHCHCHCHC*", "rev-vdW-DF2": [-0.06, 0.58, 7.5, 8.5, 9.2], "r²SCAN+rVV10": [-0.21, 0.48, 8.6, 9.4, 10.0], "optB88-vdW": [-0.02, 0.6, 7.2, 8.3, 9.0], "RPBE": [-0.17, 0.57, 7.6, 8.6, 9.3], "bonds_at_the_saddle": "C–C 2.13 Å", "log10_prefactor": 13.6}, {"step": "CHCHCHCHCHC* → CCHCHCHCHC* + H*", "rev-vdW-DF2": [-0.31, 0.43, 10.3, 10.9, 11.3], "r²SCAN+rVV10": [-0.45, 0.38, 10.9, 11.4, 11.8], "optB88-vdW": [-0.24, 0.51, 9.5, 10.3, 10.8], "RPBE": [-0.28, 0.45, 10.1, 10.7, 11.2], "bonds_at_the_saddle": "C–H 1.46 Å", "log10_prefactor": 14.7}, {"step": "CCHCHCHCHC* → CCHCHCCHC* + H*", "rev-vdW-DF2": [0.08, 0.74, 6.7, 7.9, 8.7], "r²SCAN+rVV10": [0.05, 0.84, 5.6, 7.0, 7.9], "optB88-vdW": [0.08, 0.69, 7.2, 8.3, 9.1], "RPBE": [0.22, 0.84, 5.6, 7.0, 7.9], "bonds_at_the_saddle": "C–H 1.59 Å", "log10_prefactor": 14.4}, {"step": "CCHCHCCHC* → CCHCHC* + CHC*", "rev-vdW-DF2": [-0.06, 1.15, 1.8, 3.9, 5.4], "r²SCAN+rVV10": [-0.1, 1.24, 0.9, 3.1, 4.7], "optB88-vdW": [-0.1, 1.12, 2.2, 4.2, 5.6], "RPBE": [-0.12, 1.07, 2.7, 4.6, 5.9], "bonds_at_the_saddle": "C–C 1.95 Å", "log10_prefactor": 14.0}, {"step": "2 CHC* → CCHCHC*", "times": "1/2", "rev-vdW-DF2": [-0.33, 0.8, 4.9, 6.4, 7.4], "r²SCAN+rVV10": [-0.19, 0.92, 3.7, 5.3, 6.5], "optB88-vdW": [-0.37, 0.85, 4.4, 6.0, 7.1], "RPBE": [-0.55, 0.66, 6.4, 7.6, 8.4], "bonds_at_the_saddle": "C–C 2.16 Å", "log10_prefactor": 13.4}, {"step": "CCHCHC* + C* → CCHCHCC*", "times": "3/2", "rev-vdW-DF2": [0.14, 1.36, -2.0, 0.5, 2.3], "r²SCAN+rVV10": [0.25, 1.35, -1.9, 0.6, 2.4], "optB88-vdW": [0.09, 1.4, -2.5, 0.1, 2.0], "RPBE": [0.17, 1.45, -3.0, -0.3, 1.6], "bonds_at_the_saddle": "C–C 2.06 Å", "log10_prefactor": 12.5}, {"step": "2 H* → H2*, with no saddle by assumption", "times": "5/2", "note": "Many starts of H2* fell apart as they relaxed on the learned potential PET-MAD, so the simulation lets it split and rejoin with no saddle, beside any path that has one. DFT didn't test that.", "reaction_energy_eV": {"rev-vdW-DF2": 0.52, "r²SCAN+rVV10": 0.66, "optB88-vdW": 0.5, "RPBE": 0.49}}, {"step": "H2* → H2(g)", "times": "5/2", "rev-vdW-DF2": [0.78, 0.78, 6.4, 7.8, 8.7], "r²SCAN+rVV10": [0.94, 0.94, 4.7, 6.4, 7.5], "optB88-vdW": [0.69, 0.69, 7.4, 8.6, 9.4], "RPBE": [0.56, 0.56, 8.7, 9.7, 10.4], "log10_prefactor": 14.7}, {"step": "Ru* → Ru(s)", "reaction_energy_eV": {"rev-vdW-DF2": -1.53, "r²SCAN+rVV10": -1.58, "optB88-vdW": -1.46, "RPBE": -1.42}}]}, {"dose": "H2", "sum": "3/2 CCHCHCC* + 21/2 H2(g) → 6 CH4(g) + 3/2 C*", "steps": [{"step": "CCHCHCC* → CCHCHC* + C*", "times": "3/2", "rev-vdW-DF2": [-0.14, 1.22, 0.3, 2.6, 4.1], "r²SCAN+rVV10": [-0.25, 1.09, 1.7, 3.7, 5.1], "optB88-vdW": [-0.09, 1.31, -0.6, 1.8, 3.5], "RPBE": [-0.17, 1.28, -0.3, 2.0, 3.7], "bonds_at_the_saddle": "C–C 2.06 Å", "log10_prefactor": 13.3}, {"step": "CCHCHC* → 2 CHC*", "times": "3/2", "rev-vdW-DF2": [0.33, 1.13, 2.0, 4.0, 5.4], "r²SCAN+rVV10": [0.19, 1.11, 2.2, 4.2, 5.6], "optB88-vdW": [0.37, 1.22, 1.1, 3.2, 4.8], "RPBE": [0.55, 1.21, 1.1, 3.3, 4.8], "bonds_at_the_saddle": "C–C 2.16 Å", "log10_prefactor": 13.9}, {"step": "H2(g) → H2*", "times": "21/2", "rev-vdW-DF2": [-0.78, 0.0, 5.8, 5.7, 5.7], "r²SCAN+rVV10": [-0.94, 0.0, 5.8, 5.7, 5.7], "optB88-vdW": [-0.69, 0.0, 5.8, 5.7, 5.7], "RPBE": [-0.56, 0.0, 5.8, 5.7, 5.7]}, {"step": "H2* → 2 H*, with no saddle by assumption", "times": "21/2", "note": "Many starts of H2* fell apart as they relaxed on the learned potential PET-MAD, so the simulation lets it split and rejoin with no saddle, beside any path that has one. DFT didn't test that.", "reaction_energy_eV": {"rev-vdW-DF2": -0.52, "r²SCAN+rVV10": -0.66, "optB88-vdW": -0.5, "RPBE": -0.49}}, {"step": "CHC* + H* → C2H2*", "times": "3", "rev-vdW-DF2": [-0.31, 0.96, 3.9, 5.7, 6.9], "r²SCAN+rVV10": [-0.24, 1.09, 2.5, 4.5, 6.0], "optB88-vdW": [-0.33, 0.98, 3.7, 5.5, 6.8], "RPBE": [-0.37, 0.88, 4.7, 6.3, 7.5], "bonds_at_the_saddle": "C–H 1.53 Å", "log10_prefactor": 14.1}, {"step": "C2H2* → 2 CH*", "times": "3", "rev-vdW-DF2": [-0.08, -0.2, 2.2, 3.8], "r²SCAN+rVV10": [-0.22, -0.1, 2.2, 3.9], "optB88-vdW": [-0.03, -0.2, 2.2, 3.8], "RPBE": [-0.1, 1.32, -0.3, 2.0, 3.7], "bonds_at_the_saddle": "C–C 2.08 Å", "log10_prefactor": 13.6}, {"step": "CH* + H* → CH2*", "times": "6", "rev-vdW-DF2": [0.67, 0.87, 3.7, 5.4, 6.5], "r²SCAN+rVV10": [0.82, 0.99, 2.4, 4.3, 5.6], "optB88-vdW": [0.6, 0.87, 3.8, 5.4, 6.6], "RPBE": [0.61, 0.85, 3.9, 5.6, 6.7], "bonds_at_the_saddle": "C–H 1.40 Å", "log10_prefactor": 13.1}, {"step": "CH2* + H* → CH3*", "times": "6", "rev-vdW-DF2": [0.27, 0.57, 6.8, 8.0, 8.7], "r²SCAN+rVV10": [0.37, 0.68, 5.6, 7.0, 7.9], "optB88-vdW": [0.24, 0.57, 6.8, 8.0, 8.7], "RPBE": [0.24, 0.55, 7.0, 8.1, 8.9], "bonds_at_the_saddle": "C–H 1.59 Å", "log10_prefactor": 13.0}, {"step": "CH3* + H* → CH4*", "times": "6", "rev-vdW-DF2": [0.2, 0.79, 5.4, 7.0, 8.2], "r²SCAN+rVV10": [0.37, 0.97, 3.5, 5.5, 6.8], "optB88-vdW": [0.04, 0.73, 6.1, 7.6, 8.7], "RPBE": [-0.13, 0.62, 7.3, 8.6, 9.5], "bonds_at_the_saddle": "C–H 1.55 Å", "log10_prefactor": 14.0}, {"step": "CH4* → CH4(g)", "times": "6", "rev-vdW-DF2": [0.2, 0.2, 11.3, 11.5, 11.6], "r²SCAN+rVV10": [0.25, 0.25, 10.7, 11.0, 11.2], "optB88-vdW": [0.22, 0.22, 11.0, 11.3, 11.4], "RPBE": [-0.13, 0.0, 13.0, 13.1, 13.1], "log10_prefactor": 13.2}]}]}, "competing_reactions": {"fastest_steps_of_each_reactant_and_ligand": {"Ru(C6H6)(chd)*": [{"step": "Ru(C6H6)(chd)* → Ru(cyclo[CCHCHCHCHCH])(chd)* + H*", "values": "as above"}, {"step": "Ru(C6H6)(chd)* → Ru(cyclo[CH2CHCHCHCHCH])(C6H6)* + H*", "rev-vdW-DF2": [-1.98, 0.62, 7.5, 8.4, 9.0], "r²SCAN+rVV10": [-2.37, 0.54, 8.3, 9.0, 9.6], "optB88-vdW": [-1.71, 0.59, 7.8, 8.6, 9.2], "RPBE": [-0.72, 0.54, 8.3, 9.0, 9.6], "bonds_at_the_saddle": "C–H 1.65 Å", "log10_prefactor": 13.8}, {"step": "Ru(C6H6)(chd)* → Ru(C6H6)(chd)(g)", "rev-vdW-DF2": [1.12, 1.12, 5.9, 7.9, 9.2], "r²SCAN+rVV10": [1.27, 1.27, 4.3, 6.5, 8.1], "optB88-vdW": [1.08, 1.08, 6.3, 8.1, 9.5], "RPBE": [-0.39, 0.0, 13.0, 13.1, 13.1], "log10_prefactor": 17.7}], "AlCl3*": [{"step": "AlCl3* → AlCl2* + Cl*, with no saddle by assumption", "note": "Many starts of AlCl3* fell apart as they relaxed on the learned potential PET-MAD, so the simulation lets it split and rejoin with no saddle, beside any path that has one. DFT didn't test that.", "reaction_energy_eV": {"rev-vdW-DF2": 0.0, "r²SCAN+rVV10": 0.04, "optB88-vdW": 0.06, "RPBE": 0.02}}, {"step": "AlCl3* → AlCl2* + Cl*", "rev-vdW-DF2": [0.0, 0.11, 11.6, 11.8, 11.9], "r²SCAN+rVV10": [0.04, 0.11, 11.6, 11.8, 12.0], "optB88-vdW": [0.06, 0.12, 11.4, 11.7, 11.8], "RPBE": [0.02, 0.17, 10.9, 11.2, 11.5], "bonds_at_the_saddle": "Al–Cl 2.43 Å", "log10_prefactor": 12.8}, {"step": "AlCl3* → AlCl3(g)", "rev-vdW-DF2": [2.3, 2.3, -7.3, -3.2, -0.4], "r²SCAN+rVV10": [2.6, 2.6, -10.5, -5.9, -2.7], "optB88-vdW": [2.28, 2.28, -7.1, -3.1, -0.3], "RPBE": [1.22, 1.22, 4.2, 6.3, 7.7], "log10_prefactor": 17.0}], "H2*": [{"step": "H2* → 2 H*", "rev-vdW-DF2": [-0.52, 0.02, 13.0, 13.1, 13.1], "r²SCAN+rVV10": [-0.66, 0.01, 13.0, 13.1, 13.1], "optB88-vdW": [-0.5, 0.03, 13.0, 13.1, 13.1], "RPBE": [-0.49, 0.02, 13.0, 13.1, 13.1], "bonds_at_the_saddle": "H–H 1.18 Å", "log10_prefactor": 13.2}, {"step": "H2* → H2(g)", "values": "as above"}], "chd*": [{"step": "chd* → cyclo[CH2CHCHCHCHCH]* + H*", "rev-vdW-DF2": [-0.49, 0.17, 11.7, 11.9, 12.0], "r²SCAN+rVV10": [-0.67, 0.0, 13.0, 13.1, 13.1], "optB88-vdW": [-0.38, 0.29, 10.4, 10.8, 11.0], "RPBE": [-0.34, 0.29, 10.4, 10.7, 11.0], "bonds_at_the_saddle": "C–H 1.46 Å", "log10_prefactor": 13.3}, {"step": "chd* → chd(g)", "rev-vdW-DF2": [2.12, 2.12, -4.4, -0.5, 2.1], "r²SCAN+rVV10": [2.31, 2.31, -6.4, -2.2, 0.7], "optB88-vdW": [2.0, 2.0, -3.1, 0.5, 3.0], "RPBE": [0.72, 0.72, 10.6, 11.8, 12.7], "log10_prefactor": 18.1}], "C6H6*": [{"step": "C6H6* → cyclo[CCHCHCHCHCH]* + H*", "rev-vdW-DF2": [0.11, 0.65, 8.1, 9.0, 9.6], "r²SCAN+rVV10": [0.06, 0.71, 7.5, 8.5, 9.2], "optB88-vdW": [0.19, 0.74, 7.2, 8.2, 9.0], "RPBE": [0.29, 0.85, 5.9, 7.2, 8.1], "bonds_at_the_saddle": "C–H 1.68 Å", "log10_prefactor": 14.7}, {"step": "C6H6* → C6H6(g)", "values": "as above"}]}, "the_precursor_alone": {"about": "One dose and purge of the precursor on the clean face at 400 °C, in rev-vdW-DF2's simulation.", "gases_given_off_less_taken_up_per_nm2": {"H2(g)": 8.2, "Ru(C6H6)(chd)(g)": -2.6, "C6H6(g)": 2.2}, "left_on_each_nm2": {"CCHCHCC*": 3.5, "C*": 0.52, "Al*": 0.15}, "one_of_its_routes": "Ru(C6H6)(chd)(g) → Ru(s) + C6H6(g) + 6/5 CCHCHCC* + 14/5 H2(g)", "steps": [{"step": "Ru(C6H6)(chd)(g) → Ru(C6H6)(chd)*", "values": "as above"}, {"step": "Ru(C6H6)(chd)* → Ru(cyclo[CCHCHCHCHCH])(chd)* + H*", "values": "as above"}, {"step": "Ru(cyclo[CCHCHCHCHCH])(chd)* → Ru(chd)* + cyclo[CCHCHCHCHCH]*", "values": "as above"}, {"step": "Ru(chd)* → Ru(cyclo[CH2CHCHCHCHCH])* + H*", "values": "as above"}, {"step": "Ru(cyclo[CH2CHCHCHCHCH])* → Ru* + cyclo[CH2CHCHCHCHCH]*", "values": "as above"}, {"step": "cyclo[CH2CHCHCHCHCH]* → C6H6* + H*", "values": "as above"}, {"step": "C6H6* → C6H6(g)", "values": "as above"}, {"step": "cyclo[CCHCHCHCHCH]* → CHCHCHCHCHC*", "values": "as above"}, {"step": "CHCHCHCHCHC* → CCHCHCHCHC* + H*", "values": "as above"}, {"step": "CCHCHCHCHC* → CCHCHCCHC* + H*", "values": "as above"}, {"step": "CCHCHCCHC* → CCHCHC* + CHC*", "values": "as above"}, {"step": "CHC* → C2* + H*", "times": "3/5", "rev-vdW-DF2": [0.3, 1.2, 2.0, 4.0, 5.5], "r²SCAN+rVV10": [0.21, 1.2, 2.0, 4.0, 5.5], "optB88-vdW": [0.31, 1.24, 1.6, 3.7, 5.2], "RPBE": [0.38, 1.21, 2.0, 4.0, 5.5], "bonds_at_the_saddle": "C–H 1.50 Å", "log10_prefactor": 14.6}, {"step": "2 CHC* → CCHCHC*", "times": "1/5", "values": "as above"}, {"step": "C2* → 2 C*", "times": "3/5", "rev-vdW-DF2": [-0.73, 1.11, 1.5, 3.5, 4.9], "r²SCAN+rVV10": [-0.88, 1.13, 3.4, 4.8], "optB88-vdW": [-0.63, 1.2, 0.5, 2.7, 4.2], "RPBE": [-0.8, 1.32, -0.7, 1.7, 3.4], "bonds_at_the_saddle": "C–C 1.94 Å", "log10_prefactor": 13.3}, {"step": "CCHCHC* + C* → CCHCHCC*", "times": "6/5", "values": "as above"}, {"step": "2 H* → H2*, with no saddle by assumption", "times": "14/5", "values": "as above"}, {"step": "H2* → H2(g)", "times": "14/5", "values": "as above"}, {"step": "Ru* → Ru(s)", "values": "as above"}]}, "by_thermodynamics": {"about": "Each reactant's most favourable overall reaction by itself or with the film, whatever its rate, among the calculated solids and this network's gases, by rev-vdW-DF2's free energy at 300 °C.", "Ru(C6H6)(chd)": {"reaction": "Ru(C6H6)(chd)(g) → Ru(s) + 17/2 C(s) + 7/2 CH4(g)", "electronic energy, and free energy at 200, 300 and 400 °C with each gas at 1 bar, in eV": {"rev-vdW-DF2": [-5.39, -7.0, -7.3, -7.58], "r²SCAN+rVV10": [-5.57, -7.17, -7.47, -7.75], "optB88-vdW": [-5.54, -7.15, -7.45, -7.73], "RPBE": [-4.44, -6.05, -6.35, -6.63]}, "agreement": "The functionals agree on the sign at 300 °C, where they differ by up to 1.12 eV, or 16% of its mean size."}, "AlCl3": {"reaction": "AlCl3(g) → 1/2 [AlCl3]2(g)", "electronic energy, and free energy at 200, 300 and 400 °C with each gas at 1 bar, in eV": {"rev-vdW-DF2": [-0.63, -0.22, -0.14, -0.06], "r²SCAN+rVV10": [-0.72, -0.3, -0.23, -0.15], "optB88-vdW": [-0.65, -0.24, -0.16, -0.08], "RPBE": [-0.46, -0.05, 0.03, 0.11]}, "agreement": "The functionals disagree on the sign at 300 °C, where they differ by up to 0.26 eV, or 186% of its mean size."}, "H2": "none"}, "decomposition_in_the_gas": {"method": "Single points in Gaussian bases in our DFT code, on PBE0-D3(BJ) structures, for the single steps that a search with the learned potential OrbMol-v2 found likeliest. Saddles have transition-state theory's rates, and bonds that break without one a ceiling, from rejoining at every collision. The rates are for 10 Pa of the vapour in 100 Pa of N2, and are forward ones alone, so less is lost where the products rejoin. Surfaces, chains and routes of several steps aren't counted, and can be far faster. Against 5 measured rates of silanes' and aluminium alkyls' eliminations at high pressure, the rates were off by a mean factor of 18.1 in ωB97M-V, 19.8 in PBE0-D3(BJ) and 86.0 in r²SCAN-D4. As free-energy barriers, in ωB97M-V, 8 differences between them of over 0.2 eV (0.68 on average) were 29% off, and 100% had the right sign. So ωB97M-V missed our pass mark (tenfold, with differences under 50% off and 85% right in sign). No transition metal's rate was checked, nor the slowing at low pressure. These rates aren't in the simulation.", "Ru(C6H6)(chd)": {"fastest_at_400_°C": "Ru(C6H6)(chd) → Ru(chd) + C6H6", "doubts": ["A cyclic diene can pass its hydrogens to the metal and on to another ligand, or lose them as H2, in several steps, which the total lacks.", "Some of these results are doubtful; see the notes after them."], "log10 of a ceiling on the calculated channels' forward rate per second at 200, 300 and 400 °C": {"ωB97M-V": [-14.0, -8.3, -4.3], "PBE0-D3(BJ)": [-14.0, -8.3, -4.3], "r²SCAN-D4": [-15.0, -9.1, -5.0], "ωB97M(2)": [-20.2, -13.4, -8.6], "CCSD(T)": [-17.6, -11.3, -6.8]}, "notes_on_the_results": {"doubts": ["ωB97M-V's energy of Ru(C6H6)(chd) → Ru(chd) + C6H6 is 33 kJ/mol below CCSD(T)'s 338 (both electronic), so the main value is unsure.", "The energy of Ru(C6H6)(chd) → Ru(chd) + C6H6 by ωB97M(2) lies 47 kJ/mol outside the other functionals' 305 to 314 (all electronic). Either side may be wrong."]}}, "AlCl3": {"fastest_at_400_°C": "AlCl3 → AlCl2 + Cl", "log10 of a ceiling on the calculated channels' forward rate per second at 200, 300 and 400 °C": {"ωB97M-V": [-40.4, -30.4, -24.0], "PBE0-D3(BJ)": [-38.6, -28.8, -22.6], "r²SCAN-D4": [-38.8, -29.1, -22.9], "ωB97M(2)": [-39.3, -29.6, -23.4], "CCSD(T)": [-39.3, -29.6, -23.4]}, "notes_on_the_results": {"doubts": ["The splitting of Al2Cl6 isn't counted as decomposition. In ωB97M-V, 0.134% of the formula units in 10 Pa are single AlCl3 at 100 °C, and 99.8% at 400 °C. The total lacks their reactions with each other, and the oligomers' own channels."]}}, "H2": {"fastest_at_400_°C": "H2 → 2 H", "log10 of a ceiling on the calculated channels' forward rate per second at 200, 300 and 400 °C": {"ωB97M-V": [-39.8, -31.6, -25.8], "PBE0-D3(BJ)": [-38.0, -30.1, -24.5], "r²SCAN-D4": [-39.4, -31.3, -25.6], "ωB97M(2)": [-39.8, -31.6, -25.8], "CCSD(T)": [-40.2, -31.9, -26.1]}}}}, "simulated_growth": {"about": "Simulated every 25 °C. Growth is the metal's atoms a nm² in the last cycle, and counts from 0.15. It's unlimited, as in chemical vapour deposition, if it's over 30 or if a dose of the precursor by itself still deposits over a quarter as much after 200 to 1,900 s of it, on the shared steps, which lack any traps or routes that this cycle's add. That deposit may then still be changing, by tenfold or more. What one reactant deposits otherwise is named at about that share, and etching is a net loss of the metal. Such rates assume an endless supply of gas. Self-limited growth needn't be saturated, since the cycle may clear the residues that stop a reactant by itself. A window is where growth is self-limited, the metal's share of the deposit is within 9 at.% of the film's, the precursor doesn't go on depositing with its residues, and no foreign solid is named. One is named only if it's favoured at the end of every dose (in unlimited growth, of the precursor's), among the elements and the incomplete set of compounds, nearly all binary, that were calculated. The face also has to hold over one atom a nm² of each of its foreign elements, even if only in whole ligands, so a solid may be favoured within a window too. Of several, the one that gains most for each of its atoms is named, though another may be more stable. Where the cycles swing, and no solid passes that test in all of them, one that passes it in over half of them is named. All four functionals put every checked deposition from a halide, a carbonyl or RuO4 too far uphill, by about half of its enthalpy's mean size, so a lack of growth, or etching, may be false even where they agree.", "doubt": "The precursor's carbon has no sink in the model's main runs, so any that stays shuts the face, and limits the growth by assumption. A lack of deposition by the precursor alone, or a window's upper end, is therefore no sign that it's stable. In the other limit, if its carbon can also become graphite with no barrier, which may be too easy, the precursor alone first goes on depositing at 250 °C in rev-vdW-DF2. Only bare C atoms and chains become graphite, so any other fragments can jam the face, and delay that by over 100 K. At 250 °C in rev-vdW-DF2; 250 °C in r²SCAN+rVV10; 225 and 350 °C in optB88-vdW the cycles don't settle, but swing, and their mean is given. Such swings need the model's uniform layer, and may not be real.", "rev-vdW-DF2": {"outcomes": {"50 to 250 °C": "no growth of RuAl", "275 to 325 °C": "self-limited growth, off the film's composition, with solid C favoured", "350 to 400 °C": "self-limited growth, off the film's composition", "425 to 450 °C": "self-limited growth", "475 to 650 °C": "self-limited growth, off the film's composition"}, "°C": [100, 150, 200, 250, 300, 350, 400], "Ru in a cycle": [0, 0.042, 0.0057, 0.12, 1.0, 3.0, 2.1], "Al in a cycle": [0, 0, 0, 0, 0.12, 0.35, 0.87], "Ru from the precursor alone, with no sink for its carbon": [0, 0.02, 0, 0, 0, 0, 0], "Ru from the precursor alone, if its residues can form solids, and its carbon graphite, with no barrier": [0, 0.02, 0, 3.4, 20, 670, 4600], "still_changing_in_the_last_cycle": "175 to 200 °C", "earlier_cycles_that_did_grow_where_the_last_doesn't,_if_ten_or_more": {"175 °C": 17, "200 °C": 20, "225 °C": 21}, "where_the_layer_swings_from_cycle_to_cycle_so_that_the_last_ones'_mean_is_given": "250 °C", "C left in broken ligands by its first dose": [9.6, 9.6, 15, 20, 20, 20, 18], "at_250_°C_where_the_cycles_give_no_growth": {"left_on_each_nm2": {"AlCl*": 6.0, "CCHCHCHC*": 2.6, "CCHCHCC*": 1.4, "Cl*": 1.4}}}, "r²SCAN+rVV10": {"outcomes": {"50 to 175 °C": "no growth of RuAl", "200 to 250 °C": "self-limited growth, off the film's composition", "275 to 300 °C": "self-limited growth, off the film's composition, with solid C favoured", "325 to 475 °C": "self-limited growth, off the film's composition", "500 to 550 °C": "self-limited growth", "575 to 650 °C": "self-limited growth, off the film's composition"}, "°C": [100, 150, 200, 250, 300, 350, 400], "Ru in a cycle": [0, 0.027, 0.32, 0.73, 2.0, 3.2, 3.1], "Al in a cycle": [0, 0, 0.0068, 0.049, 0.24, 0.46, 0.7], "Ru from the precursor alone, with no sink for its carbon": [0, 0.0062, 0.015, 0, 0, 0, 0], "Ru from the precursor alone, if its residues can form solids, and its carbon graphite, with no barrier": [0, 0.0062, 0.3, 2.5, 4.2, 220, 1700], "where_the_layer_swings_from_cycle_to_cycle_so_that_the_last_ones'_mean_is_given": "250 °C", "C left in broken ligands by its first dose": [9.6, 9.6, 11, 18, 20, 20, 20], "at_175_°C_where_the_cycles_give_no_growth": {"left_on_each_nm2": {"H*": 7.9, "AlH2Cl*": 5.9, "CCHCHC*": 3.2}, "most_limiting_step": "CCHCHC* → 2 CHC*, in the dose and purge of H2. Its barrier on the bare face is 1.11 eV. Made ten times faster both ways, it raises the growth a few cycles later from 0.053 to 0.12, the most of 22 tried that pile up no residue. Over the last 20 of 200 more cycles the mean growth is 0.15 with that haste, and 0.052 without."}}, "optB88-vdW": {"outcomes": {"50 to 175 °C": "no growth of RuAl", "200 °C": "self-limited growth, off the film's composition, with solid C favoured", "225 °C": "self-limited growth, off the film's composition", "250 °C": "no growth of RuAl", "275 °C": "no growth of RuAl, with solid C favoured", "300 to 450 °C": "self-limited growth, off the film's composition, with solid C favoured", "475 °C": "self-limited growth, off the film's composition, with solid C favoured; a dose converts or removes nearly all of the main solid within reach, so the amounts may depend on that assumed depth", "500 to 650 °C": "self-limited growth, off the film's composition, with solid C favoured"}, "°C": [100, 150, 200, 250, 300, 350, 400], "Ru in a cycle": [0, 0.04, 0.16, 0.01, 0.44, 1.9, 2.5], "Al in a cycle": [0, 0, 0, 0, 0.024, 0.13, 0.76], "Ru from the precursor alone, with no sink for its carbon": [0, 0.02, 0, 0, 0, 0, 0], "Ru from the precursor alone, if its residues can form solids, and its carbon graphite, with no barrier": [0, 0.02, 0, 0, 4.4, 140, 2000], "still_changing_in_the_last_cycle": "150 °C", "earlier_cycles_that_did_grow_where_the_last_doesn't,_if_ten_or_more": {"150 °C": 16, "175 °C": 15, "250 °C": 13}, "where_the_layer_swings_from_cycle_to_cycle_so_that_the_last_ones'_mean_is_given": "225 and 350 °C", "C left in broken ligands by its first dose": [9.6, 9.6, 14, 20, 21, 21, 18], "at_175_°C_where_the_cycles_give_no_growth": {"left_on_each_nm2": {"AlCl*": 6.9, "CCHCHCHC*": 4.3, "AlHCl*": 0.56, "Cl*": 0.28}, "most_limiting_step": "CCHCHC* → 2 CHC*, in the dose and purge of H2. Its barrier on the bare face is 1.22 eV. Made ten times faster both ways, it raises the growth a few cycles later from 0.013 to 0.025, the most of 22 tried that pile up no residue. Over the last 20 of 200 more cycles the mean growth is 0.029 with that haste, and 0.011 without."}}, "RPBE": {"outcomes": {"50 to 650 °C": "no growth of RuAl"}, "°C": [100, 150, 200, 250, 300, 350, 400], "Ru in a cycle": [0, 0, 0, 0, 0, 0, 0], "Al in a cycle": [0, 0, 0, 0, 0, 0, -0.036], "Ru from the precursor alone, with no sink for its carbon": [0, 0, 0, 0, 0, 0, 0], "Ru from the precursor alone, if its residues can form solids, and its carbon graphite, with no barrier": [0, 0, 0, 0, 0, 0, 0], "still_changing_in_the_last_cycle": "425 °C", "where_the_film_loses_almost_only_Al,_which_can't_last": "400 °C", "C left in broken ligands by its first dose": [0, 0, 0, 0, 0, 0, 0], "at_400_°C_where_the_cycles_give_no_growth": {"left_on_each_nm2": {}, "most_limiting_step": "Ru(C6H6)(chd)* → Ru(cyclo[CCHCHCHCHCH])(chd)* + H*, in the dose and purge of Ru(C6H6)(chd). Its barrier on the bare face is 0.43 eV. Made ten times faster both ways, it raises the growth a few cycles later from -3.7e-06 to 7.3e-05, the most of 31 tried that pile up no residue. Over the last 20 of 200 more cycles the mean growth is 8.6e-05 with that haste, and 8.7e-06 without."}}, "rev-vdW-DF2, if every adsorbate crowds every other": {"50 to 250 °C": "no growth of RuAl", "275 °C": "no growth of RuAl, with solid C favoured", "300 to 475 °C": "self-limited growth, off the film's composition, with solid C favoured", "500 to 650 °C": "self-limited growth, off the film's composition"}, "rev-vdW-DF2, if a metal atom can join or leave the film with one halogen, as at a kink": {"50 to 250 °C": "no growth of RuAl", "275 to 325 °C": "self-limited growth, off the film's composition, with solid C favoured", "350 to 400 °C": "self-limited growth, off the film's composition", "425 to 450 °C": "self-limited growth", "475 to 650 °C": "self-limited growth, off the film's composition"}}, "one_simulated_cycle": {"about": "Cycle 38 of rev-vdW-DF2's simulation at 350 °C, on each nm². Only the largest amounts are given.", "doses": [{"dose": "Ru(C6H6)(chd)", "gases_given_off_less_taken_up": {"H2(g)": 7.5, "Ru(C6H6)(chd)(g)": -3.0, "C6H6(g)": 3.0}, "left_after_its_purge": {"AlCl*": 4.2, "CCHCHCC*": 3.2, "Cl*": 1.9, "CCHCHCHC*": 0.71, "CCHCHC*": 0.26, "Al*": 0.086}, "change_in_solids": {"Ru(s)": 3.0, "RuAl(s)": 0.021}}, {"dose": "AlCl3", "gases_given_off_less_taken_up": {"AlCl3(g)": -0.33, "H2(g)": 0.02, "[AlCl3]2(g)": -0.018, "HCl(g)": 0.0072}, "left_after_its_purge": {"AlCl*": 5.1, "CCHCHCC*": 3.3, "Cl*": 2.1, "CCHCHCHC*": 0.66, "CCHCHC*": 0.26, "Al*": 0.083}, "change_in_solids": {"Ru(s)": 0.54, "RuAl(s)": -0.53}}, {"dose": "H2", "gases_given_off_less_taken_up": {"H2(g)": -27, "CH4(g)": 13, "C2H4(g)": 2.4, "HCl(g)": 1.1, "C6H6(g)": 0.011}, "left_after_its_purge": {"AlCl*": 4.2, "C*": 2.6, "Cl*": 1.9, "Al*": 0.088}, "change_in_solids": {"Ru(s)": -0.86, "RuAl(s)": 0.86}}]}, "simulated_window_up_to_400_°C": {"rev-vdW-DF2": "none", "r²SCAN+rVV10": "none", "optB88-vdW": "none", "RPBE": "none", "agreement": "No functional has one.", "rev-vdW-DF2, if every adsorbate crowds every other": "none", "rev-vdW-DF2, if a metal atom can join or leave the film with one halogen, as at a kink": "none", "self-limited growth, without the window's other conditions": {"rev-vdW-DF2": "275 to 400 °C", "r²SCAN+rVV10": "200 to 400 °C", "optB88-vdW": "200 to 225 and 300 to 400 °C", "RPBE": "none"}}}